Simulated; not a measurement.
{"formula": "Ca2Cu3AgSb4", "space_group": "P-4m2", "property": "Bader charges", "method": {"name": "r²SCAN, with Bader's analysis of the density", "program": "our DFT code", "known_error": "In our tests on over 100 crystals, our DFT code's and VASP's mean charges of an element differed by 0.01 e in the median, and by about 0.3 e at most, in perchlorates, where our DFT code's match a calculation with all the electrons."}, "notes": ["Sites are numbered by element in the order of the structure's list, and are given only where an element's atoms differ by 0.05 e or more.", "A Bader charge is not an oxidation state: in a salt it's usually smaller, and in an alloy it also counts how the atoms share the space.", "Our own script averages the atoms' charges, and gives any maximum of the density on a bond between two like atoms of a non-metal or metalloid to those atoms.", "Electrons between the atoms, as in an electride, count as an atom's unless the density has a maximum there.", "The values leave out spin–orbit coupling."], "structure": {"cell": {"a": 4.484, "c": 11.134}, "sites": [["Ca", "2g", 0, 0.5, 0.2379], ["Cu", "1a", 0, 0, 0], ["Cu", "2g", 0, 0.5, 0.6318], ["Ag", "1b", 0.5, 0.5, 0], ["Sb", "1c", 0.5, 0.5, 0.5], ["Sb", "1d", 0, 0, 0.5], ["Sb", "2g", 0, 0.5, 0.8569]], "relaxed_in": "r²SCAN", "starting_structure": "a calculated one from the Alexandria database"}, "values": {"mean_charges_e": {"Ca": 1.46, "Cu": -0.14, "Ag": -0.24, "Sb": -0.57}, "charges_of_unlike_sites_e": {"Cu1": 0.0, "Cu2": -0.21, "Sb1": -0.32, "Sb2": -0.33, "Sb3": -0.81}, "mean_basin_volumes_Å3": {"Ca": 15.4, "Cu": 17.0, "Ag": 21.3, "Sb": 30.2}}, "ground_state": {"method": "r²SCAN", "program": "our DFT code", "energy_above_hull_meV_per_atom": 61, "magnetic_order": "none"}, "run_times": {"this_property": ["Our DFT code, r²SCAN single point with Bader charges (10 atoms, 384 k-points): 88 s on 4 vCPUs (Intel Xeon)."]}}